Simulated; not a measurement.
{"formula": "Si3N4", "space_group": "Fd-3m", "property": "point defect", "of": {"defect": "P on N's site"}, "method": {"name": "DD-RSH-CAM supercell at one k-point, with the atoms held where r²SCAN left them after a search in PBEsol, and corrected for its size", "program": "VASP 6.6.1, with our DFT code for the band gap and the permittivities, and pydefect 0.10.1 for the correction"}, "notes": ["No charge more positive than +4 was calculated, though it may reach one, so a level may be missing. An electron that might trap itself beside it wasn't sought. Only the nearest neighbours are listed, so longer bonds may be left out.", "The remaining notes are on the crystal's structure and ground state.", "The gap in r²SCAN is typically 20 to 30% too narrow, by our tests."], "caution": "Some of these results are doubtful; see the notes after them.", "values": {"host_band_gap_eV": 5.39, "stable_charges": [4, 1, 0, -1, -2], "further_charges_may_be_stable": true, "transition_levels": [{"charges": "+4/+1", "above_valence_band_eV": 1.64, "below_conduction_band_eV": 3.75}, {"charges": "+1/0", "above_valence_band_eV": 1.98, "below_conduction_band_eV": 3.41}, {"charges": "0/-1", "above_valence_band_eV": 4.84, "below_conduction_band_eV": 0.56}, {"charges": "-1/-2", "above_valence_band_eV": 4.89, "below_conduction_band_eV": 0.51}]}, "structure": {"origin_choice": 2, "cell": {"a": 7.73}, "sites": [["Si", "8a", 0.125, 0.125, 0.125], ["Si", "16d", 0.5, 0.5, 0.5], ["N", "32e", 0.2574, 0.2574, 0.2574]], "relaxed_in": "r²SCAN", "starting_structure": "a calculated one from the Open Quantum Materials Database"}, "ground_state": {"method": "r²SCAN", "program": "our DFT code", "energy_above_hull_meV_per_atom": 161, "magnetic_order": "none"}, "notes_on_the_results": {"notes": ["Charges from +4 to −2 were calculated, in a supercell of 84 atoms whose images lie 9.5 Å apart. There, at one mean-value k-point, away from Γ, VASP relaxed 24 defect structures with PBEsol, and then, with r²SCAN, the best at each charge that the defect held. A relaxation stops, often at its first step in the second functional, once it is predicted to gain under 4 meV more in the first or 8 meV in the second, and that gain is counted. One that runs out of steps may have up to 50 meV left. The size correction (after Kumagai and Oba) uses a static permittivity of 12.0.", "VASP then ran DD-RSH-CAM on eight of the defect's structures and on the perfect cell, with the atoms held. Those are the states that were stable in r²SCAN or might become so, and the hybrid hasn't tested any other charge. The valence-band top is the perfect cell's highest level, moved by r²SCAN's step from its k-point to the true top, and the gap of 5.4 eV is DD-RSH-CAM's by our DFT code. DD-RSH-CAM's share of exact exchange falls from 100% at short range to 20% at long range, which is the inverse of the crystal's electronic permittivity, and is half way between at 0.3 Å.", "As the Fermi level rises through the gap, the defect's charge goes from +4 to +1, then 0, then −1, then −2. (+4/+1) lies 1.64 eV above the valence-band top and 3.75 eV below the conduction-band bottom. It takes more than one electron at once (negative U), and there the charge +3 lies 0.19 eV higher and +2 lies 0.23 eV higher. (+1/0) lies 1.98 eV above the valence-band top and 3.41 eV below the conduction-band bottom. (0/−1) lies 4.84 eV above the valence-band top and 0.56 eV below the conduction-band bottom. (−1/−2) lies 4.89 eV above the valence-band top and 0.51 eV below the conduction-band bottom.", "Counting from the valence-band top, the study from r²SCAN's energies, in HSE06's gap of 4.8 eV, has (+4/+2) at 1.22 eV; (+2/+1) at 1.23 eV; (+1/0) at 1.78 eV; (0/−1) at 4.49 eV; (−1/−2) at 4.69 eV. That puts (+4/+2) 3.53 eV, (+2/+1) 3.52 eV, (+1/0) 2.97 eV, (0/−1) 0.26 eV and (−1/−2) 0.06 eV below HSE06's conduction-band bottom.", "At a charge of 0, it has 4 Si at 2.02 to 2.07 Å, where N had 4 Si at 1.77 to 1.88 Å. At a charge of −1, with one unpaired electron, it has 4 Si at 2.10 to 2.13 Å, where N had 4 Si at 1.77 to 1.88 Å. At a charge of +1, with one unpaired electron and 38% of the atoms' spin on one P, it has 4 Si at 2.04 to 2.16 Å, where N had 4 Si at 1.77 to 1.88 Å. At a charge of −2, it has 4 Si at 2.12 to 2.19 Å, where N had 4 Si at 1.77 to 1.88 Å, and lies 0.3 Å off the site. At a charge of +4, it has 2 N at 1.78 Å and 1 Si at 2.09 Å, where N had 4 Si at 1.77 to 1.88 Å (of which 3 Si are now 2.22 to 3.01 Å away), and lies 1.0 Å off the site.", "At a charge of +4, DD-RSH-CAM leaves a force of 0.8 eV/Å, net of any in the perfect cell, on an atom, so that state might gain up to some tenths of an eV by relaxing.", "In r²SCAN another spin lay about as low at a charge of +2. The hybrid wasn't run with that spin, so such a charge may be more stable than it seems here.", "The charge −1 is stable by only 0.02 eV, which is within this method's error, so it may not be stable at all.", "The remaining notes are on the crystal's structure and ground state.", "The crystal lies 161 meV per atom above another structure of this formula, a measured one (COD 2102550) in space group P6_3/m."], "on_the_method": {"known_error": "This sort of defect wasn't checked systematically, but donors' levels deeper than 0.1 eV were 0.4 eV from measured ones on average, and anion vacancies' 0.2 eV."}}, "run_times": {"this_property": ["Our DFT code, r²SCAN DFPT permittivity and Born charges with their ground state (14 atoms, 5×5×5 k-mesh, further k-points of its own for the field's response): 9 s on 4 vCPUs (AMD EPYC).", "Our DFT code, RPA@r²SCAN dielectric matrix at one q-point with its ground state (14 atoms, 4 k-points, 1,037 empty bands, 150 eV screening cutoff): 7 s on 16 vCPUs (AMD EPYC).", "Our DFT code, DD-RSH-CAM single point (14 atoms, 4×4×4 k-mesh): 6 s on 16 vCPUs (AMD EPYC).", "Our DFT code, DD-RSH-CAM's screened stand-in single point with band energies (14 atoms, 4×4×4 k-mesh, bands at 1 k-point): 18 s on 16 vCPUs (Intel Xeon).", "Our DFT code, r²SCAN single point (14 atoms, 5×5×5 k-mesh): 6 s on 4 vCPUs (AMD EPYC).", "Our DFT code, HSE06 single point with band energies (14 atoms, 4×4×4 k-mesh, bands at 1 k-point): 15 s on 16 vCPUs (AMD EPYC).", "Our DFT code, r²SCAN single point with band energies (14 atoms, 6×6×6 k-mesh, bands at 4 k-points): 5 s on 4 vCPUs (AMD EPYC).", "Our DFT code, r²SCAN DFPT Γ-point phonons, permittivity and Born charges with their ground state (14 atoms, 5×5×5 k-mesh, further k-points of its own for the field's response): 12 s on 16 vCPUs (AMD EPYC).", "pydefect, finite-size charge corrections, 40 runs: 2 to 3 s each on 4 vCPUs, summing to 82 s.", "Its runs, timed or not, include those on the perfect crystal, and the semilocal search for the defect's structures."]}}